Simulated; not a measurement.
{"material": "amorphous Al₄₃Y₃₈Hf₁₉ oxide", "family": "amorphous high-κ oxides", "design": {"base": "Al", "second": "Hf", "second_percent": 19, "third": "Y", "third_percent": 38, "fourth": null, "fourth_percent": 0, "nitrogen": 0}, "nominal_atomic_percent": {"Al": 16.57, "Hf": 7.32, "O": 61.46, "Y": 14.64}, "method": "One cell of this glass, which learned potentials quenched from the melt and DFT then relaxed. One cell's values scatter about the glass's. Springs kept the hot anions from pairing. So fast a quench leaves more disorder than a real glass has, and the composition may really crystallise or unmix. VASP then calculated the cells in r²SCAN+rVV10 at one k-point, without spin. A cell counts as relaxed if no force is over 0.15 eV/Å. A learned potential proposes how the ions follow a strain or a field, and directions in which it slides are pinned. That can leave one cell's modulus a fifth too high. The moduli are Voigt's averages, an upper bound. Neighbours are counted within 1.32 times the cation's usual distance to its three nearest anions, and their means are over the cations. The mean bond length averages each kind of bond's median. The formation energy is from the elements' crystals and molecules, whose runs had their own cutoff and k-meshes, with no correction. The electrons' responses are plain r²SCAN's. The spectrum is of independent electrons on a finer mesh, with the empty bands raised by HSE06's shift. Tauc's line is fitted where α is 30,000 to 200,000 per cm, and no gap is given where it ends well below the cells' lowest transitions. The index is at 633 nm, from ε∞ in a finite field, with that spectrum's dispersion.", "check_against_measurements": {"summary": "Against measurements on dense films and bulk glasses of oxides and oxynitrides, this method's mean error, and its root-mean-square error in a change, were: density 1% low and 5% (45 cases); Young's modulus 18% low and 21% (29 cases); index 1% high and 3% (34 cases); dielectric constant κ 3% low and 37% (76 cases); Tauc gap 13% low and 23% (31 cases, and 1 with no value). Over amorphous materials of all sorts, they were 1% high and 2% for 50 bond lengths, and 1% high and 13% for 53 coordination numbers. No formation energy or thermal conductivity was compared.", "properties": {"density": {"bar": "met", "least_change_taken_as_resolved": "12%"}, "Young's modulus": {"bar": "missed, with an error in a change of 21% (23% among films), against a bar of 11% and 64% for predicting no change", "least_change_taken_as_resolved": "26%"}, "refractive index": {"bar": "missed, with an error in a change of 4.1% among films, against a bar of 3.5% and 19% for predicting no change", "least_change_taken_as_resolved": "7%"}, "dielectric constant κ": {"bar": "missed, with an error in a change of 37% (45% among films), against a bar of 15% and 90% for predicting no change", "least_change_taken_as_resolved": "57%"}, "Tauc gap": {"bar": "missed, with an error in a change of 23%, against a bar of 9% and 39% for predicting no change", "least_change_taken_as_resolved": "26%"}, "mean bond length": {"bar": "missed, with an error in a change of 2.7% among films, against a bar of 2% and 22% for predicting no change", "least_change_taken_as_resolved": "4%"}, "mean coordination number": {"bar": "missed, with an error in a change of 13% (15% among films), against a bar of 10% and 69% for predicting no change", "least_change_taken_as_resolved": "17%"}}}, "atoms_in_the_cell": {"Al": 17, "Hf": 7, "O": 62, "Y": 15}, "density_g_per_cm3": 5.232, "youngs_modulus_gpa": 130.622, "mean_coordination": 5.564, "mean_bond_length_angstrom": 2.073, "formation_energy_ev_per_atom": -3.587, "static_dielectric_constant": 13.029, "refractive_index": 1.87, "tauc_gap_ev": 5.742, "bulk_modulus_gpa": 125.6, "shear_modulus_gpa": 49.229, "electronic_dielectric_constant": 3.416, "hse06_gap_between_levels_at_gamma_ev": 5.204, "failures": [], "structure_from_the_learned_potential": {"cubic_cell_side_angstrom": 10.875, "positions_angstrom": {"Al": [[10.663, 8.289, 1.058], [2.256, 2.97, 1.761], [7.065, 3.386, 4.144], [3.621, 3.033, 7.512], [0.334, 6.323, 10.073], [7.906, 7.103, 0.768], [6.294, 6.534, 3.491], [8.134, 1.493, 9.246], [0.686, 5.216, 2.161], [5.605, 3.919, 1.321], [8.57, 4.579, 9.751], [1.458, 1.0, 9.714], [5.921, 3.652, 9.108], [8.927, 5.172, 2.254], [5.054, 6.599, 0.352], [9.774, 5.669, 5.068], [0.331, 7.564, 3.766]], "Hf": [[3.677, 6.142, 7.968], [2.869, 4.246, 10.243], [3.097, 7.981, 2.577], [6.673, 5.129, 6.527], [4.725, 0.829, 9.439], [10.784, 0.409, 6.682], [3.44, 0.817, 5.641]], "O": [[1.491, 8.947, 1.343], [1.839, 4.643, 0.967], [10.419, 0.95, 2.587], [7.04, 7.84, 4.587], [5.743, 10.035, 9.292], [6.922, 3.18, 5.92], [6.146, 5.093, 4.512], [8.475, 5.945, 6.202], [8.13, 1.692, 4.074], [2.583, 6.371, 6.333], [2.886, 10.864, 9.737], [8.497, 5.511, 0.369], [3.847, 9.693, 6.004], [2.306, 4.097, 8.195], [0.952, 1.593, 8.117], [3.933, 3.282, 1.15], [8.888, 8.577, 0.519], [2.039, 6.185, 9.598], [2.595, 1.462, 2.605], [10.256, 5.984, 3.309], [0.041, 6.482, 0.972], [3.695, 9.895, 2.855], [9.431, 10.374, 5.379], [6.415, 7.657, 0.076], [6.561, 3.659, 10.757], [8.971, 0.523, 8.002], [5.462, 5.623, 1.743], [10.201, 5.23, 9.143], [6.747, 10.027, 6.099], [3.742, 7.71, 0.667], [3.469, 8.124, 8.267], [4.516, 5.483, 9.933], [10.566, 7.336, 5.396], [8.33, 0.483, 10.68], [6.151, 2.98, 2.69], [4.722, 7.434, 3.526], [4.197, 2.858, 9.399], [1.434, 0.34, 5.295], [9.2, 2.883, 9.586], [9.943, 2.208, 6.189], [1.781, 6.394, 3.156], [0.372, 9.532, 7.588], [5.334, 0.719, 0.425], [1.73, 8.655, 4.156], [1.337, 3.716, 3.177], [5.475, 6.695, 7.163], [10.29, 8.792, 2.798], [7.784, 6.571, 2.448], [0.138, 0.119, 10.419], [4.039, 1.271, 7.462], [1.547, 2.389, 0.003], [0.166, 4.527, 5.603], [10.067, 3.85, 1.761], [0.199, 8.11, 10.027], [6.7, 10.251, 2.57], [5.055, 0.888, 4.576], [6.542, 1.909, 8.631], [3.02, 2.923, 5.8], [4.912, 4.27, 7.53], [8.605, 4.324, 3.881], [7.326, 4.655, 8.491], [8.022, 8.496, 8.119]], "Y": [[7.629, 1.146, 6.203], [0.045, 3.604, 7.693], [5.741, 8.82, 7.6], [5.501, 9.437, 4.32], [2.365, 8.705, 10.121], [1.983, 8.531, 6.351], [4.783, 1.175, 2.421], [1.407, 10.561, 2.978], [10.187, 2.757, 4.013], [6.735, 9.907, 0.402], [2.258, 4.761, 4.885], [9.556, 9.557, 9.276], [8.578, 8.321, 6.066], [8.756, 10.521, 3.298], [10.108, 1.875, 0.586]]}}, "structure_relaxed_by_dft": {"cubic_cell_side_angstrom": 10.858, "positions_angstrom": {"Al": [[10.648, 8.286, 1.053], [2.25, 2.973, 1.751], [7.051, 3.367, 4.141], [3.611, 3.022, 7.5], [0.338, 6.305, 10.074], [7.899, 7.096, 0.761], [6.276, 6.511, 3.474], [8.114, 1.488, 9.235], [0.674, 5.204, 2.16], [5.606, 3.908, 1.315], [8.553, 4.567, 9.739], [1.451, 1.003, 9.704], [5.905, 3.659, 9.086], [8.909, 5.168, 2.254], [5.047, 6.587, 0.346], [9.784, 5.666, 5.076], [0.339, 7.548, 3.761]], "Hf": [[3.663, 6.126, 7.954], [2.859, 4.244, 10.229], [3.083, 7.98, 2.558], [6.66, 5.122, 6.508], [4.723, 0.834, 9.423], [10.765, 0.408, 6.675], [3.436, 0.816, 5.631]], "O": [[1.492, 8.935, 1.338], [1.829, 4.649, 0.966], [10.395, 0.958, 2.591], [7.014, 7.805, 4.595], [5.734, 10.02, 9.271], [6.915, 3.175, 5.92], [6.127, 5.071, 4.497], [8.472, 5.932, 6.191], [8.111, 1.69, 4.07], [2.588, 6.36, 6.304], [2.882, 0.001, 9.723], [8.484, 5.501, 0.369], [3.848, 9.676, 5.996], [2.306, 4.093, 8.181], [0.949, 1.587, 8.107], [3.927, 3.298, 1.146], [8.877, 8.575, 0.527], [2.04, 6.167, 9.588], [2.591, 1.466, 2.592], [10.244, 5.969, 3.322], [0.034, 6.48, 0.984], [3.685, 9.891, 2.862], [9.423, 10.357, 5.371], [6.406, 7.643, 0.068], [6.556, 3.651, 10.732], [8.956, 0.522, 7.994], [5.457, 5.611, 1.74], [10.191, 5.211, 9.138], [6.752, 9.999, 6.077], [3.739, 7.703, 0.65], [3.453, 8.106, 8.251], [4.526, 5.471, 9.902], [10.573, 7.329, 5.403], [8.31, 0.475, 10.666], [6.147, 2.967, 2.68], [4.716, 7.42, 3.493], [4.188, 2.856, 9.384], [1.431, 0.336, 5.289], [9.181, 2.872, 9.578], [9.922, 2.205, 6.184], [1.782, 6.389, 3.145], [0.373, 9.521, 7.593], [5.323, 0.722, 0.427], [1.737, 8.641, 4.141], [1.341, 3.706, 3.171], [5.46, 6.682, 7.146], [10.281, 8.779, 2.799], [7.772, 6.57, 2.443], [0.143, 0.115, 10.424], [4.022, 1.263, 7.455], [1.543, 2.397, 10.854], [0.185, 4.514, 5.596], [10.064, 3.855, 1.757], [0.196, 8.09, 10.015], [6.68, 10.237, 2.568], [5.064, 0.894, 4.583], [6.528, 1.907, 8.61], [3.012, 2.914, 5.791], [4.905, 4.256, 7.508], [8.584, 4.311, 3.87], [7.317, 4.657, 8.47], [8.003, 8.487, 8.116]], "Y": [[7.612, 1.14, 6.198], [0.049, 3.607, 7.679], [5.724, 8.803, 7.579], [5.487, 9.414, 4.313], [2.355, 8.705, 10.092], [1.97, 8.511, 6.339], [4.777, 1.164, 2.426], [1.4, 10.554, 2.977], [10.174, 2.755, 4.016], [6.715, 9.89, 0.399], [2.284, 4.756, 4.86], [9.54, 9.547, 9.266], [8.563, 8.305, 6.062], [8.733, 10.507, 3.296], [10.081, 1.871, 0.592]]}}, "run_times": ["melt and quench on the learned potential PET-MAD-S 1.6 (with VASP's single points, to correct its pressure), 6 runs (99 to 101 atoms): 4,429 to 6,813 s each on 4 vCPUs (AMD EPYC, Intel Xeon).", "r²SCAN+rVV10 relaxation in VASP, 6 runs (99 to 101 atoms): 278 to 939 s each on 16 vCPUs (AMD EPYC, Intel Xeon).", "r²SCAN response to a field in VASP, 4 runs (99 to 101 atoms): 1,151 to 2,431 s each on 16 vCPUs (AMD EPYC).", "r²SCAN+rVV10 force constants in VASP, 4 runs (99 to 101 atoms): 497 to 940 s each on 16 vCPUs (AMD EPYC).", "r²SCAN+rVV10 elastic constants in VASP, 6 runs (99 to 101 atoms): 804 to 1,271 s each on 16 vCPUs (AMD EPYC, Intel Xeon).", "HSE06 levels in VASP, 4 runs (99 to 101 atoms): 166 to 231 s each on 16 vCPUs (AMD EPYC, Intel Xeon).", "r²SCAN optical spectrum in VASP, 4 runs (99 to 101 atoms): 773 to 1,086 s each on 16 vCPUs (AMD EPYC)."]}